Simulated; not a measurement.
{"formula": "Sr2Pt3ZnAl4", "space_group": "P-4m2", "property": "orbital make-up of the electronic states", "method": {"name": "r²SCAN, with Löwdin's projections of the states", "program": "our DFT code", "known_error": "In our tests on 61 crystals, our DFT code and VASP agreed within 0.05 eV on a centre and 1 point on a share nine times in ten, but another choice of orbitals often changes a share by 10 to 60% of itself, and typically moves a centre by 0.1 eV, or by 0.3 for an early metal's d and 0.7 for a metal's p."}, "notes": ["Our DFT code projects the states on free atoms' orbitals, made orthogonal by Löwdin's method, and our own script averages over energy, so counts and shares are approximate.", "A shell's centre is the mean energy of the middle 80% of its filled states, over all its element's atoms, and its marks are the means around their 10% and 90% points. Its count includes its share of the bonds, so a formally empty shell has one too.", "In our tests against measurement (in arXiv:1505.05245 and arXiv:2007.11150), r²SCAN put the d states of Zn and Cd 1.6 to 3.2 eV too high.", "Energies are from the Fermi level, and states are counted down to −12 eV, or −17 for Zn 3d and Al 3p. A shell may have gaps between its marks, so its centre is a mean and needn't be a level. Weight in a distant band can pull a mark far out, and the centre too.", "Densities of states are of both spins, and are converged to about 5%, except beside narrow peaks and in dips. Those at the Fermi level are averaged over about 0.1 eV, so beside a steep edge they take in its tail.", "The rest of the states lies in shells that aren't named, such as most elements' outer s, or in no orbital, as between the atoms. Most metals' empty p shells aren't projected on, so their neighbours' counts and shares take in part of that weight.", "The empty d shell of Sr is projected on for the shares, and not for the counts.", "The d shell of Sr is wide enough to take in part of the neighbours' states, so its weight at the Fermi level can be too high.", "These states are calculated without spin–orbit coupling, which would split Pt 5d."], "structure": {"cell": {"a": 4.374, "c": 10.4}, "sites": [["Sr", "2g", 0, 0.5, 0.2465], ["Pt", "1a", 0, 0, 0], ["Pt", "2g", 0, 0.5, 0.6272], ["Zn", "1b", 0.5, 0.5, 0], ["Al", "1c", 0.5, 0.5, 0.5], ["Al", "1d", 0, 0, 0.5], ["Al", "2g", 0, 0.5, 0.8732]], "relaxed_in": "r²SCAN", "starting_structure": "a calculated one from the Alexandria database"}, "values": {"filled_shells": {"Pt 5d": {"electrons_per_atom": 9.2, "centre_eV": -3.72, "lower_mark_eV": -5.0, "upper_mark_eV": -2.4}, "Zn 3d": {"electrons_per_atom": 9.9, "centre_eV": -7.69, "lower_mark_eV": -7.9, "upper_mark_eV": -7.4}, "Al 3p": {"electrons_per_atom": 2.4, "centre_eV": -3.09, "lower_mark_eV": -6.6, "upper_mark_eV": -0.4}}, "states_at_the_fermi_level_per_eV_per_atom": 0.52, "mean_states_per_eV_per_atom_in_ranges_from_the_fermi_level": {"−1.5 to 0 eV": 0.41, "−0.3 to 0 eV": 0.46, "0 to 0.3 eV": 0.58, "0 to 1.5 eV": 0.43}, "shares_at_the_fermi_level_percent": {"Al 3p": 46, "Sr 4d": 22, "Pt 5d": 15, "the rest": 16}, "states_at_the_fermi_level_per_eV_per_atom_of_its_element": {"Sr 4d": 0.58, "Pt 5d": 0.26, "Zn 3d": 0.015, "Al 3p": 0.59}}, "ground_state": {"method": "r²SCAN", "program": "our DFT code", "energy_above_hull_meV_per_atom": 37, "magnetic_order": "none"}, "notes_on_the_results": {"notes": ["Within 1.5 eV of the Fermi level the density of states, per eV and atom and averaged over about 0.1 eV, is highest (0.60) at +0.20 eV. It stays above half of that from −1.38 to +1.28 eV. Within 1.5 eV of the Fermi level it is lowest (0.28) at −1.45 eV."]}, "run_times": {"this_property": ["Our DFT code, r²SCAN single point with density of states, 2 runs (10 atoms, 256 k-points, 1,575-point k-mesh for the density of states): 27 to 29 s each on 16 vCPUs (AMD EPYC).", "Of these, the runs added for the analysis of the shells (methods run: r²SCAN) used 7.2 vCPU-minutes.", "Of these, the runs added for the analysis of the Fermi level (methods run: r²SCAN) used 7.7 vCPU-minutes.", "A calculation may also rest on runs that weren't added for it."]}}